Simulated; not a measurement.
{"formula": "HfTi4Mn5", "space_group": "P4/mmm", "property": "magnetocrystalline anisotropy and orbital moments", "method": {"name": "r²SCAN with spin–orbit coupling, in the projected form, by second variation, summed by tetrahedra", "program": "dft", "known_error": "On 20 ferromagnetic metals in our tests, given their measured structures and orders, it had the measured easy direction for 16 and the anisotropy constant within a factor of two for 10, but another order can reverse its sign. r²SCAN has no unique form for spins that can tilt. On 60 random magnets with small cells, in the DFT code but with smearing, older PAW data and coarser k-meshes, the spin–orbit part in its multicollinear form, which we trust less, differed from the projected form's by a median of 21%, and had the other sign for 6. In the projected form, second variation came within 10% of self-consistent runs for 56 of the 58 of those that had both."}, "notes": ["The anisotropy field is 2K/M, the magnetic hardness is √(K/μ₀M²), and the bound on the energy product is for a coercivity as large as that field.", "With so heavy an element, second variation can be a third off a self-consistent result.", "The anisotropy is for 0 K, and includes the dipolar energy. We haven't tested the orbital moments against measurements.", "An element's sites are numbered as they come in the structure.", "The remaining notes are on the crystal's structure and ground state.", "r²SCAN can give a metal moments that are too large, or that the real one lacks, and can choose the wrong order.", "r²SCAN's large moments on Mn made several metals' volumes over 5% too large in our tests."], "structure": {"cell": {"a": 3.053, "c": 16.1}, "sites": [["Hf", "1a", 0, 0, 0], ["Ti", "2g", 0, 0, 0.2192], ["Ti", "2g", 0, 0, 0.4018], ["Mn", "1d", 0.5, 0.5, 0.5], ["Mn", "2h", 0.5, 0.5, 0.1194], ["Mn", "2h", 0.5, 0.5, 0.3107]], "relaxed_in": "r²SCAN", "starting_structure": "a calculated one from the Alexandria database"}, "values": {"anisotropy_constant_MJ_per_m3": 5.17, "anisotropy_energy_meV_per_magnetic_atom": 0.97, "easy_axis": "c", "direction_is_clear_of_the_k_point_error": true, "anisotropy_field_T": 24, "magnetic_hardness_parameter": 4.61, "bound_on_the_energy_product_kJ_per_m3": 61, "spin_magnetisation_T": 0.55, "orbital_moments_μB": {"spins along c": {"Hf": -0.106, "Ti1": -0.006, "Ti2": -0.01, "Mn1": 0.007, "Mn2": -0.031, "Mn3": 0.01}, "spins along a": {"Hf": -0.057, "Ti1": -0.008, "Ti2": -0.011, "Mn1": 0.007, "Mn2": -0.009, "Mn3": 0.011}}}, "ground_state": {"method": "r²SCAN", "program": "dft", "energy_above_hull_meV_per_atom": 34, "magnetic_order": "ferrimagnetic"}, "notes_on_the_results": {"notes": ["Spin–orbit coupling is added to the collinear state by second variation. In r²SCAN the spin moments within atomic spheres are Hf −0.53, Ti1 −0.91, Ti2 −0.88, Mn1 2.79, Mn2 3.23, Mn3 1.91 μB. The magnetic atoms are taken to be those of Mn1, Mn2 and Mn3.", "The easy axis is c. Spins at right angles to it, along a, cost 0.97 meV per magnetic atom more, so K = 5.17 MJ/m³, to within about 0.16 from the k-points and how they are summed.", "In meV per magnetic atom, the energy along a less that along c is made of +0.99 from spin–orbit coupling in second variation with smearing, −0.01 from removing the smearing and −0.02 from the dipolar fields between the atoms (without a sample's shape). Half the change in each element's spin–orbit energy is Hf +0.95, Ti +0.00, Mn −0.03. That splits what two elements cause together equally between them, and would add up to the first part if second order were exact.", "Orbital moments are means over a site's atoms, projected on orthogonalised (Löwdin) atomic orbitals, in second variation, and positive where parallel to the atom's spin.", "The dipolar part is summed over the spin density of the run without spin–orbit coupling. It leaves out each atom's field on itself, taking an atom to be all the points that lie nearest to it.", "In its projected form, r²SCAN sees the spin density only along the direction that is being tested, so a tilt of the spins away from that direction has no exchange field.", "The finest k-mesh has 2,304 points. The directions' energies are summed on it by tetrahedra, which have no smearing but converge more slowly with the k-mesh. The density, the spin and orbital moments and the elements' shares have a Gaussian smearing of 0.1 eV. The PAW data and the cutoff, of 528 eV, are the defaults of the DFT code."]}, "run_times": {"this_property": ["r²SCAN single point (10 atoms, 288 k-points, spin-polarised): 20 s on 4 vCPUs (Intel Xeon).", "NumPy and SciPy, dipolar sum over the spin density: 4 s on 4 vCPUs (Intel Xeon).", "r²SCAN single point with force-theorem magnetic anisotropy, continued from the converged state (10 atoms, 288 k-points, 2,304-point k-mesh for the non-self-consistent bands, spin-polarised): 2.4 min on 4 vCPUs (Intel Xeon).", "Together these used 11 vCPU-minutes."]}}